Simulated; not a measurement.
{"material": "amorphous BaSiO₃ on GaN", "family": "amorphous insulators on GaN and silicon carbide", "design": {"channel": "GaN", "host": "Ba", "guest": "Si", "share": 0.5, "nitrogen": 0}, "what": "one cell of amorphous BaSiO₃", "formula": "Ba21O63Si21", "method": "Quenched from the melt with the learned potential PET-MAD, which also gave the vibrations, and relaxed with its cell in r²SCAN (our DFT code). The gap with vibrations is from one snapshot, so its difference from the gap at rest is noisy. A gap is at Γ. It passes over one filled level for every 20 anions, and up to as many empty ones that are spread over fewer than ten atoms. The optical permittivity is from r²SCAN in VASP.", "check_against_measurements": {"summary": "Barriers for holes were compared with 18 photoemission values from three groups, mostly of simple oxides on GaN. A change of insulator within one group's values was 0.63 eV off, against 1.03 eV for predicting no change, but among the metal oxides alone it was hardly better than predicting no change. Barriers for electrons failed the same check (1.6 eV off, no better than no change), and oxynitrides, the interface's own dipole and the other properties are unchecked.", "properties": {"barrier for holes": {"bar": "missed, with an error in a change of 0.63 eV, where 0.5 was allowed and predicting no change gives 1.03", "least_change_taken_as_resolved": "0.65 eV"}}, "failed": {"barrier for electrons": "an error in a change of 1.63 eV, against a bar of 0.50 and 1.60 for predicting no change"}}, "known_limit": "Against 12 measured cases on GaN and SiC, ten of this method's conduction edges were within about 0.8 eV, as often high as low. MgO's was about 3 eV too low, and that of an oxide of Al and Ti 1.5 eV too high. So a change in the barrier for electrons between insulators was no better than predicting none.", "caveats": ["By our own rule, a cell is partly crystallised if its cations' strongest Bragg peak is over half a perfect crystal's. Glassy ones have 0.15 to 0.4 of it, and some lie between.", "The hybrid's gaps of these glasses can miss those of real films by about 2 eV either way. Silica's is 9.9 eV against a measured 8.9 (Afanas'ev and Stesmans, 2000), and MgO's barriers on GaN are 2.3 eV for holes and 0.1 for electrons, against a measured 1.2 and 2.8 (Supardan and colleagues, 2019)."], "quench_ps": 14.1, "partly_crystallised": false, "density_g_cm3": 4.001, "optical_permittivity_zz": 2.694, "gap_ev": {"r2scan": 3.891, "hse06": 4.831, "dielectric_dependent_pbe0": 6.597, "dielectric_dependent_pbe0_with_vibrations": 6.417}, "cations": {"Ba": {"anions_around": 6.238, "median_bond_angstrom": 2.739}, "Si": {"anions_around": 4.0, "median_bond_angstrom": 1.633}}, "largest_force_left_ev_angstrom": 0.043, "structure_from_learned_potential": {"lattice_angstrom": [[12.328, 0.0, 0.0], [0.0, 12.328, 0.0], [0.0, 0.0, 12.328]], "sites_fractional": [["O", 0.7625, 0.0624, 0.6865], ["Ba", 0.422, 0.6641, 0.0449], ["Ba", 0.23, 0.9533, 0.9231], ["Si", 0.7011, 0.5265, 0.6262], ["Ba", 0.7067, 0.7445, 0.8411], ["O", 0.7298, 0.9325, 0.2215], ["O", 0.2167, 0.7031, 0.0835], ["Ba", 0.1, 0.2325, 0.7674], ["O", 0.7864, 0.4201, 0.9787], ["O", 0.4501, 0.5637, 0.7766], ["Ba", 0.3834, 0.9987, 0.5796], ["O", 0.27, 0.289, 0.1458], ["O", 0.9611, 0.2626, 0.3169], ["Ba", 0.4965, 0.0089, 0.1303], ["O", 0.8158, 0.7886, 0.4654], ["O", 0.1349, 0.9258, 0.353], ["O", 0.9122, 0.4711, 0.2727], ["O", 0.9122, 0.9268, 0.104], ["O", 0.9258, 0.1957, 0.6536], ["Ba", 0.9692, 0.3822, 0.4961], ["O", 0.766, 0.3162, 0.2372], ["O", 0.4871, 0.8301, 0.4991], ["Ba", 0.9286, 0.8811, 0.3326], ["O", 0.1723, 0.1098, 0.0993], ["O", 0.8878, 0.0345, 0.5046], ["O", 0.6053, 0.9314, 0.7741], ["O", 0.3743, 0.3469, 0.6058], ["Si", 0.8988, 0.5767, 0.1921], ["O", 0.3752, 0.6722, 0.6008], ["O", 0.7683, 0.6069, 0.1816], ["O", 0.1099, 0.597, 0.8687], ["Si", 0.7825, 0.9107, 0.1034], ["Si", 0.3407, 0.3884, 0.2016], ["Si", 0.3966, 0.6772, 0.7301], ["O", 0.2876, 0.695, 0.7984], ["O", 0.9451, 0.5345, 0.07], ["O", 0.483, 0.7709, 0.7623], ["O", 0.6349, 0.1191, 0.8563], ["Si", 0.3932, 0.7429, 0.4848], ["O", 0.4118, 0.6567, 0.3904], ["Ba", 0.6244, 0.3799, 0.0954], ["Si", 0.2898, 0.2539, 0.5688], ["O", 0.1078, 0.8071, 0.8247], ["O", 0.2778, 0.8052, 0.4606], ["O", 0.1705, 0.9564, 0.5683], ["O", 0.9351, 0.6317, 0.5604], ["Si", 0.2614, 0.1935, 0.05], ["Ba", 0.7865, 0.3155, 0.7973], ["O", 0.7221, 0.642, 0.5704], ["Si", 0.9104, 0.4135, 0.0102], ["Si", 0.422, 0.1955, 0.3435], ["Ba", 0.3096, 0.4851, 0.4671], ["O", 0.0701, 0.7782, 0.4886], ["O", 0.7821, 0.4311, 0.6043], ["Si", 0.8376, 0.1249, 0.5847], ["Si", 0.5507, 0.4857, 0.7434], ["O", 0.5848, 0.7249, 0.1774], ["Ba", 0.982, 0.1146, 0.0227], ["O", 0.354, 0.1901, 0.4628], ["O", 0.5703, 0.4918, 0.6076], ["Si", 0.0645, 0.6563, 0.5456], ["Si", 0.834, 0.7202, 0.5731], ["O", 0.1261, 0.6644, 0.6612], ["O", 0.7592, 0.2055, 0.5185], ["O", 0.5512, 0.1133, 0.6643], ["Si", 0.6408, 0.0559, 0.7378], ["Ba", 0.1886, 0.6727, 0.2784], ["O", 0.5557, 0.3687, 0.7937], ["O", 0.4869, 0.8647, 0.954], ["Ba", 0.4197, 0.2089, 0.826], ["O", 0.365, 0.1069, 0.2694], ["O", 0.6162, 0.1642, 0.0657], ["Ba", 0.1718, 0.4611, 0.0051], ["Ba", 0.6301, 0.7433, 0.3761], ["Si", 0.6834, 0.6814, 0.1049], ["Ba", 0.7478, 0.1304, 0.3274], ["Ba", 0.576, 0.2839, 0.5445], ["Ba", 0.9961, 0.9412, 0.6915], ["O", 0.9705, 0.6788, 0.2254], ["O", 0.3681, 0.1246, 0.0159], ["O", 0.2261, 0.2617, 0.9413], ["Si", 0.6975, 0.1158, 0.9768], ["Ba", 0.1594, 0.1403, 0.3153], ["O", 0.4071, 0.325, 0.3026], ["O", 0.8051, 0.1826, 0.9562], ["Si", 0.4857, 0.8912, 0.827], ["O", 0.6736, 0.546, 0.7591], ["O", 0.7604, 0.7839, 0.0583], ["O", 0.1145, 0.5638, 0.4712], ["O", 0.2778, 0.1678, 0.6664], ["Ba", 0.0284, 0.7399, 0.0163], ["O", 0.6379, 0.6174, 0.002], ["O", 0.7226, 0.9866, 0.009], ["O", 0.3913, 0.9709, 0.7893], ["O", 0.0723, 0.0536, 0.8506], ["Si", 0.164, 0.875, 0.4694], ["O", 0.5481, 0.1747, 0.3651], ["O", 0.1763, 0.2997, 0.5206], ["Si", 0.1516, 0.6894, 0.7893], ["Si", 0.8933, 0.3405, 0.237], ["O", 0.2561, 0.473, 0.2534], ["O", 0.9433, 0.3311, 0.1129], ["O", 0.8445, 0.7787, 0.688], ["O", 0.4171, 0.4454, 0.1123], ["O", 0.9886, 0.3765, 0.9133]]}, "structure_after_r2scan": {"lattice_angstrom": [[13.006, 0.3, 0.202], [0.3, 12.304, 0.046], [0.202, 0.046, 11.632]], "sites_fractional": [["O", 0.7472, 0.0422, 0.6726], ["Ba", 0.4436, 0.6517, 0.1237], ["Ba", 0.2239, 0.9368, 0.93], ["Si", 0.7247, 0.5263, 0.6407], ["Ba", 0.6877, 0.7332, 0.8667], ["O", 0.72, 0.9254, 0.2463], ["O", 0.1619, 0.7927, 0.0636], ["Ba", 0.0919, 0.2129, 0.7569], ["O", 0.7935, 0.4045, 0.9667], ["O", 0.4632, 0.5626, 0.7543], ["Ba", 0.3675, 0.0014, 0.5847], ["O", 0.2872, 0.3044, 0.1168], ["O", 0.982, 0.2598, 0.317], ["Ba", 0.4881, 0.0138, 0.1337], ["O", 0.8415, 0.8059, 0.5162], ["O", 0.1311, 0.9109, 0.3432], ["O", 0.9358, 0.4641, 0.268], ["O", 0.8888, 0.9211, 0.1109], ["O", 0.9102, 0.1612, 0.6476], ["Ba", 0.9841, 0.4052, 0.4921], ["O", 0.791, 0.3173, 0.2424], ["O", 0.4664, 0.8463, 0.4543], ["Ba", 0.9302, 0.8775, 0.3384], ["O", 0.166, 0.1317, 0.1159], ["O", 0.856, 0.0389, 0.4668], ["O", 0.6001, 0.9225, 0.7732], ["O", 0.3631, 0.3665, 0.5993], ["Si", 0.9086, 0.5692, 0.1839], ["O", 0.3998, 0.6702, 0.5667], ["O", 0.7835, 0.5881, 0.1977], ["O", 0.1421, 0.6011, 0.871], ["Si", 0.7678, 0.9002, 0.1188], ["Si", 0.3483, 0.3971, 0.1832], ["Si", 0.4104, 0.6768, 0.7063], ["O", 0.3024, 0.6997, 0.7734], ["O", 0.9398, 0.5272, 0.0494], ["O", 0.4866, 0.7714, 0.7385], ["O", 0.6341, 0.1108, 0.8581], ["Si", 0.3815, 0.7571, 0.4544], ["O", 0.368, 0.6849, 0.3428], ["Ba", 0.6446, 0.3796, 0.1037], ["Si", 0.2894, 0.2695, 0.5715], ["O", 0.1184, 0.8019, 0.7878], ["O", 0.2699, 0.8201, 0.4889], ["O", 0.1523, 0.9906, 0.5528], ["O", 0.9557, 0.6373, 0.5954], ["Si", 0.2555, 0.1927, 0.0464], ["Ba", 0.7816, 0.2874, 0.7841], ["O", 0.7476, 0.6507, 0.6072], ["Si", 0.912, 0.4056, 0.9909], ["Si", 0.4089, 0.2051, 0.3381], ["Ba", 0.2893, 0.5054, 0.4536], ["O", 0.0719, 0.7933, 0.5169], ["O", 0.8155, 0.4402, 0.62], ["Si", 0.8176, 0.1161, 0.5727], ["Si", 0.5631, 0.4816, 0.733], ["O", 0.6085, 0.7055, 0.2436], ["Ba", 0.9806, 0.1023, 0.0442], ["O", 0.3573, 0.1946, 0.4707], ["O", 0.6088, 0.4935, 0.5946], ["Si", 0.0722, 0.6619, 0.5482], ["Si", 0.8543, 0.722, 0.6197], ["O", 0.1583, 0.6336, 0.6437], ["O", 0.7379, 0.2113, 0.5305], ["O", 0.544, 0.1053, 0.6597], ["Si", 0.6321, 0.0458, 0.7335], ["Ba", 0.17, 0.7049, 0.2458], ["O", 0.5563, 0.3592, 0.7716], ["O", 0.4947, 0.839, 0.9562], ["Ba", 0.4172, 0.2108, 0.8287], ["O", 0.3541, 0.116, 0.2673], ["O", 0.6236, 0.1587, 0.08], ["Ba", 0.1524, 0.4424, 0.9994], ["Ba", 0.6553, 0.7971, 0.4265], ["Si", 0.6906, 0.6673, 0.1454], ["Ba", 0.7283, 0.1366, 0.3145], ["Ba", 0.556, 0.2866, 0.5402], ["Ba", 0.9811, 0.9442, 0.6972], ["O", 0.9701, 0.6745, 0.2071], ["O", 0.3555, 0.1134, 0.0148], ["O", 0.2168, 0.2497, 0.9264], ["Si", 0.6964, 0.1002, 0.9819], ["Ba", 0.156, 0.135, 0.3403], ["O", 0.3782, 0.3358, 0.3074], ["O", 0.8054, 0.1498, 0.959], ["Si", 0.4859, 0.8802, 0.8255], ["O", 0.6728, 0.5318, 0.7764], ["O", 0.7509, 0.7711, 0.0834], ["O", 0.0999, 0.584, 0.4416], ["O", 0.2801, 0.1829, 0.6755], ["Ba", 0.0013, 0.749, 0.9767], ["O", 0.6331, 0.6069, 0.0458], ["O", 0.7043, 0.968, 0.0174], ["O", 0.3949, 0.966, 0.7981], ["O", 0.0588, 0.04, 0.8621], ["Si", 0.1577, 0.8846, 0.4748], ["O", 0.5319, 0.1885, 0.3416], ["O", 0.1788, 0.3098, 0.5206], ["Si", 0.1759, 0.6846, 0.7734], ["Si", 0.9119, 0.3346, 0.235], ["O", 0.2692, 0.5006, 0.2074], ["O", 0.9524, 0.324, 0.0986], ["O", 0.8575, 0.7682, 0.748], ["O", 0.4494, 0.4371, 0.1159], ["O", 0.9874, 0.3707, 0.8849]]}, "run_times": ["r²SCAN and HSE06 on the channel's crystal in our DFT code (4 atoms): 11 s on 16 vCPUs (Intel Xeon).", "melt, quench and vibrations of the glass with PET-MAD, 6 runs (105 atoms): 1,019 to 1,570 s each on 4 vCPUs (AMD EPYC, Intel Xeon).", "r²SCAN relaxation of the glass in our DFT code, 6 runs (105 atoms): 133 to 418 s each on 16 vCPUs (AMD EPYC).", "levels of the glass in our DFT code, once with HSE06 and twice with dielectric-dependent PBE0, 6 runs (105 atoms): 228 to 705 s each on 16 vCPUs (AMD EPYC, Intel Xeon).", "melt and quench of the insulator on the channel with PET-MAD, 10 runs (287 atoms): 777 to 1,509 s each on 16 vCPUs (AMD EPYC, Intel Xeon).", "r²SCAN relaxation of the stack in our DFT code, 10 runs (377 atoms): 373 to 1,423 s each on 16 vCPUs (AMD EPYC, Intel Xeon)."]}